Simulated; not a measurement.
{"formula": "SnGeSi2", "space_group": "I-42d", "property": "band gap under pressure", "method": {"name": "r²SCAN, from cells of slightly less and more volume with the shape and atoms relaxed, at 0 K", "program": "dft", "known_error": "In our tests of r²SCAN on nine mostly stiff crystals without moments, the gap's dE/d ln V was on average 1.0 eV from the measured one and its dE/dP 7 meV per GPa, though a soft crystal's error per GPa can be many times that."}, "notes": ["The slopes leave out spin–orbit coupling, which can change them."], "values": {"gap_slope_with_pressure_meV_per_GPa": -17.4, "gap_slope_with_log_volume_eV": 1.27, "least_direct_gap_slope_with_log_volume_eV": 1.37, "hydrostatic_bulk_modulus_GPa": 72.8}, "structure": {"cell": {"a": 5.788, "c": 11.509}, "sites": [["Sn", "4a", 0, 0, 0], ["Ge", "4b", 0, 0, 0.5], ["Si", "8d", 0.2765, 0.25, 0.125]], "relaxed_in": "r²SCAN", "starting_structure": "a calculated one from the Alexandria database"}, "ground_state": {"method": "r²SCAN", "program": "dft", "energy_above_hull_meV_per_atom": 99, "band_gap_eV": 0.74, "band_gap_with_spin_orbit_eV": 0.67, "magnetic_order": "none"}, "notes_on_the_results": {"notes": ["With 2% less and more volume (steps of 0.02 in ln V), and the shape and atoms relaxed, the pressure changes by +1.52 and −1.39 GPa, which is a bulk modulus of 72.8 GPa. Each 1% of volume changes a by 0.33% and c by 0.33%.", "The r²SCAN gap changes by −26 meV when squeezed and by +25 meV when stretched, so dE/d ln V is 1.27 eV and dE/dP is −17.4 meV per GPa.", "The least direct gap changes by −28 meV when squeezed and by +27 meV when stretched, so its dE/d ln V is 1.37 eV and its dE/dP is −18.8 meV per GPa.", "The remaining notes are on the crystal's structure and ground state.", "At its size, the gap in r²SCAN is typically 20 to 40% too narrow, by our tests, and can be under half the real one."]}, "run_times": {"this_property": ["r²SCAN relaxation in a fixed cell, 5 runs (8 atoms, 200 k-points): from 12 s (1 step) to 26 s (3 steps) on 4 vCPUs (AMD EPYC), summing to 86 s.", "r²SCAN single point with band energies, 3 runs (8 atoms, 147 k-points, bands at 40 k-points): 12 to 13 s each on 4 vCPUs (AMD EPYC), summing to 37 s.", "Together these used 8.2 vCPU-minutes."]}}